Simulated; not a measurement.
{"formula": "Ir3Pt", "space_group": "R-3m", "property": "relaxed structure and formation energy", "method": {"name": "r²SCAN", "program": "dft", "known_error": "On alloys and other crystals with few anions or none in our tests, it missed measured formation enthalpies by 0.05 eV per atom and volumes by 1.5% on average. Its competing phases and elements may have used any of our builds. Put on one zero, their energies agreed within 0.13 meV per atom in nine of ten, but about one magnetic run in fifty ended in another state."}, "notes": ["A learned potential took the relaxation's first steps, and DFT finished it. No distortion of lower symmetry was looked for, except any that an order of spins or orbitals brings, so the crystal may be unstable against one.", "The values with spin–orbit coupling rest on a further run, with no atom moved. All the others leave it out.", "The hull is built from a list of measured and predicted phases of these elements, in the same method. Most of those were relaxed by a learned potential and then loosely by DFT, which in a few left the potential's cell as it was.", "In our tests the cohesive energies of 22 transition metals missed by 0.4 eV per atom on average, and a compound carries its elements' errors in proportion.", "The states at the Fermi level are averaged over about 0.1 eV.", "A label such as Ir1 counts that element's sites, in the structure's order.", "The formation energy is relative to fcc Ir and fcc Pt."], "values": {"formation_energy_eV_per_atom": 0.035, "energy_above_hull_meV_per_atom": 35, "cohesive_energy_eV_per_atom": 6.73, "band_gap_eV": 0.0, "states_at_fermi_level_per_eV_per_atom": 1.04, "unenhanced_sommerfeld_coefficient_mJ_per_K2_per_mol_of_atoms": 2.44, "density_g_per_cm3": 22.13, "volume_Å3_per_atom": 14.48, "magnetic_order": "none", "formation_energy_with_spin_orbit_eV_per_atom": 0.037, "band_gap_with_spin_orbit_eV": 0.0, "states_at_fermi_level_with_spin_orbit_per_eV_per_atom": 1.04, "dimensions_of_bonding": 3, "is_polar": false, "nearest_neighbours_Å": {"Ir–Ir": 2.69, "Pt–Pt": 2.74}, "neighbours": {"Ir1": "12 Ir (6 at 2.69 and 6 at 2.74 Å) [cuboctahedron]", "Ir2": "9 Ir (3 at 2.69 and 6 at 2.74 Å) and 3 Pt at 2.78 Å [cuboctahedron]", "Pt": "6 Pt at 2.74 Å and 6 Ir at 2.78 Å [cuboctahedron]"}, "lowest_mixture_of_other_formulas": [{"formula": "Ir", "share_of_atoms": 0.75}, {"formula": "Pt", "share_of_atoms": 0.25}], "energy_above_that_mixture_meV_per_atom": 35}, "structure": {"cell": {"a": 2.736, "c": 26.802}, "sites": [["Ir", "3a", 0, 0, 0], ["Ir", "6c", 0, 0, 0.2521], ["Pt", "3b", 0, 0, 0.5]], "relaxed_in": "r²SCAN", "before_relaxation": {"source": "a calculated one from the Alexandria database", "space_group": "R-3m", "cell": {"a": 2.761, "c": 26.906}, "sites": [["Ir", "3a", 0, 0, 0], ["Ir", "6c", 0, 0, 0.2524], ["Pt", "3b", 0, 0, 0.5]]}}, "notes_on_the_results": {"notes": ["Learned potentials relaxed some other structures of this formula and put them higher, and DFT didn't calculate them, so one may still be lower. The nearest are in space groups I4/mmm and Pm-3m, and are estimated to lie about 35 and 65 meV per atom higher.", "The relaxed crystal is itself among the listed phases, one from Alexandria.", "No lower state came from starting with parallel or opposed spins."]}, "run_times": {"relaxation_and_ground_state": ["The learned potential PET-MAD, first guess at the structure, which DFT may not use (4 atoms): 23 s on 4 vCPUs (Intel Xeon).", "r²SCAN single point, 11 runs: from 6 s (4 atoms, 675 k-points, light settings) to 17 s (8 atoms, 361 k-points, spin-polarised, light settings) on 4 vCPUs (AMD EPYC), summing to 99 s.", "r²SCAN single point, 4 runs (8 atoms, 392 k-points, spin-polarised, light settings): 7 to 10 s each on 16 vCPUs (AMD EPYC), summing to 34 s.", "r²SCAN relaxation (4 atoms, 784 k-points, 5 steps): 12 s on 4 vCPUs (AMD EPYC).", "r²SCAN relaxation (4 atoms, 3,456 k-points, 4 steps): 10 s on 16 vCPUs (AMD EPYC).", "r²SCAN single point with band energies (4 atoms, 784 k-points, bands at 338 k-points): 15 s on 4 vCPUs (AMD EPYC).", "r²SCAN single point with density of states (4 atoms, 2,646 k-points): 19 s on 4 vCPUs (AMD EPYC).", "r²SCAN+SOC single point with density of states (4 atoms, 2,646 k-points): 20 s on 16 vCPUs (AMD EPYC).", "Together these used 28 vCPU-minutes."]}}